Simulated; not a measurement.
{"formula": "InAlP2", "space_group": "I-42d", "property": "pair of antisites", "of": {"defect": "Al and In on each other's sites", "charge": 0}, "method": {"name": "r²SCAN supercell, relaxed in a fixed cell", "program": "dft", "known_error": "It wasn't checked against measurement; in seven tests a larger cell changed it by up to 0.34 eV, and may change it by more where the two atoms aren't neighbours or leave their sites."}, "notes": ["Two nearby atoms of unlike elements, from among Al and In, were exchanged in a supercell of 64 atoms that repeats every 11.4 Å, and all atoms were relaxed in the fixed cell.", "Only the neutral defect was calculated, though in a crystal with a gap a charged one may cost less.", "The remaining notes are on the crystal's structure and ground state.", "The gap in r²SCAN is typically 20 to 30% too narrow, by our tests."], "values": {"energy_to_exchange_two_nearby_atoms_eV": 0.18}, "structure": {"cell": {"a": 5.691, "c": 11.327}, "sites": [["In", "4a", 0, 0, 0], ["Al", "4b", 0, 0, 0.5], ["P", "8d", 0.2773, 0.25, 0.125]], "relaxed_in": "r²SCAN", "starting_structure": "a calculated one from the Alexandria database"}, "ground_state": {"method": "r²SCAN", "program": "dft", "energy_above_hull_meV_per_atom": 0, "magnetic_order": "none"}, "notes_on_the_results": {"notes": ["The pair is Al–In (4.01 Å), whose exchange takes 0.18 eV.", "The mean distance to the atoms that were nearest to each site goes from 2.37 to 2.53 Å with In on Al's site (4 P) and from 2.55 to 2.40 Å with Al on In's site (4 P).", "The crystal's gap in r²SCAN is 2.00 eV, and the swap leaves no level deep in it, and no free electrons or holes.", "A learned potential (PET-OMat) gave DFT its first guess, and found no other low minimum by pushing the atoms around this pair, leaving aside any in which it goes back."]}, "run_times": {"this_property": ["The learned potential PET-OMat, relaxations of a supercell with an antisite pair (64 atoms, 1 defect position): 21 s on 16 vCPUs (Intel Xeon).", "r²SCAN relaxation in a fixed cell, 2 runs (64 atoms, 9 k-points, 4 steps): 31 to 42 s each on 16 vCPUs (AMD EPYC).", "r²SCAN single point, 3 runs (64 atoms): from 37 s (9 k-points, spin-polarised) to 44 s (16 k-points) on 16 vCPUs (AMD EPYC), summing to 2.0 min.", "r²SCAN single point, 2 runs (8 atoms): 7 s (72 k-points) and 8 s (128 k-points) on 4 vCPUs (AMD EPYC).", "Together these used 59 vCPU-minutes.", "Its runs, timed or not, include those on the perfect crystal."]}}